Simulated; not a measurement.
{"formula": "SrPr2Sc2O7", "space_group": "I4/mmm", "property": "quasiparticle band gap", "method": {"name": "G₀W₀ from r²SCAN, without phonons or spin–orbit coupling", "program": "our DFT code", "known_error": "In our tests on five crystals with 4f electrons in the core, to which it gave 4 to 7 eV, G₀W₀ from r²SCAN lay 0.4 to 2.2 eV above the measured gap, mostly an edge of absorption, which real 4f levels can lower."}, "notes": ["The 4f electrons of Pr are held in the core, so this is the gap between the other bands, and any 4f level inside it is missed. There is no harder PAW file with that core, so every run has the usual one for Pr.", "Excitons absorb light below this gap: by some tens of meV in a covalent semiconductor, by up to several tenths of an eV in an oxide, and by 1 to 4 eV where molecular ions or separate groups, such as NO₂⁻ or VO₄³⁻, hold them.", "Our DFT code gives the quasiparticle levels, and our own scripts extrapolate them in plane waves and k-points and interpolate them onto a denser mesh of k-points.", "Coordinates of k are in the reciprocal axes of the conventional cell.", "The remaining notes are on the crystal's structure and ground state.", "Pr is calculated as trivalent, with its 4f electrons held in the core, so their moment and levels are left out. Its PAW file is pslibrary's, regenerated with an added f projector that was set by agreement with VASP.", "Pr's filled 4f level can really lie above the anions' bands, and narrow the gap greatly. Pr₂O₃'s measured optical gap is 3.9 eV (quoted by Boust et al., arXiv:2110.00400), while in our test HSE06 gave 5.3 with Pr's 4f shell frozen."], "values": {"band_gap_eV": 5.65, "gap_type": "indirect", "valence_top_at": "zone-boundary point k = (0.5, 0.5, 0)", "conduction_bottom_at": "zone-boundary point k = (0, 0, 1)", "least_direct_gap_eV": 5.8, "least_direct_gap_at": "zone-boundary point k = (0, 0, 1)", "numerical_error_eV": 0.1, "quasiparticle_weight_at_valence_top": 0.76, "quasiparticle_weight_at_conduction_bottom": 0.84, "gap_between_the_same_states_in_r²SCAN_eV": 4.15, "gap_between_the_same_states_with_bare_exchange_eV": 13.2}, "structure": {"cell": {"a": 4.035, "c": 20.705}, "sites": [["Sr", "2a", 0, 0, 0], ["Pr", "4e", 0, 0, 0.1823], ["Sc", "4e", 0, 0, 0.4016], ["O", "2b", 0, 0, 0.5], ["O", "4e", 0, 0, 0.293], ["O", "8g", 0, 0.5, 0.1084]], "relaxed_in": "r²SCAN", "starting_structure": "a calculated one from the Open Quantum Materials Database"}, "ground_state": {"method": "r²SCAN", "program": "our DFT code", "energy_above_hull_meV_per_atom": 49, "band_gap_eV": 4.15, "magnetic_order_without_4f_moments": "none"}, "notes_on_the_results": {"notes": ["On 72 k-points, with the screening and the empty bands cut off at 100 eV, G₀W₀'s gap is an unconverged 5.09 eV. Extrapolating the mesh, from 36 and 72 points, changes that by 0.00 eV. Extrapolating the basis, by runs with harder PAW files and cutoffs of up to 260 eV on a coarser mesh, and by a remainder that is fitted to higher cutoffs in small cells, changes it by +0.56 eV. The numerical error is about ±0.10 eV, mostly from the basis."]}, "run_times": {"this_property": ["Our DFT code, G₀W₀@r²SCAN quasiparticle energies with their ground state, 4 runs (12 atoms): from 55 s (16 k-points, 431 bands, 100 eV screening cutoff) to 4.2 min (16 k-points, 859 bands, 165 eV screening cutoff) on 4 vCPUs (Intel Xeon), summing to 8.6 min.", "Our DFT code, G₀W₀@r²SCAN quasiparticle energies with their ground state, 2 runs (12 atoms): 55 s (72 k-points, 431 bands, 100 eV screening cutoff) and 2.3 min (16 k-points, 1,652 bands, 260 eV screening cutoff) on 16 vCPUs (Intel Xeon).", "Our DFT code, r²SCAN single point with band energies (12 atoms, 64 k-points, bands at 11 k-points): 14 s on 4 vCPUs (Intel Xeon).", "Together these used 86 vCPU-minutes."]}}